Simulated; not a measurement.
{"material": "amorphous La₀.₅Sc₀.₅O₁.₂₉N₀.₁₄ on GaN", "family": "amorphous insulators on GaN and silicon carbide", "design": {"channel": "GaN", "host": "Sc", "guest": "La", "share": 0.5, "nitrogen": 0.1}, "what": "one cell of amorphous La₀.₅Sc₀.₅O₁.₂₉N₀.₁₄", "formula": "La20Sc20N6O51", "method": "Quenched from the melt with the learned potential PET-MAD, which also gave the vibrations, and relaxed with its cell in r²SCAN (our DFT code). The gap with vibrations is from one snapshot, so its difference from the gap at rest is noisy. A gap is at Γ. It passes over one filled level for every 20 anions, and up to as many empty ones that are spread over fewer than ten atoms. The optical permittivity is from r²SCAN in VASP.", "check_against_measurements": {"summary": "Barriers for holes were compared with 18 photoemission values from three groups, mostly of simple oxides on GaN. A change of insulator within one group's values was 0.63 eV off, against 1.03 eV for predicting no change, but among the metal oxides alone it was hardly better than predicting no change. Barriers for electrons failed the same check (1.6 eV off, no better than no change), and oxynitrides, the interface's own dipole and the other properties are unchecked.", "properties": {"barrier for holes": {"bar": "missed, with an error in a change of 0.63 eV, where 0.5 was allowed and predicting no change gives 1.03", "least_change_taken_as_resolved": "0.65 eV"}}, "failed": {"barrier for electrons": "an error in a change of 1.63 eV, against a bar of 0.50 and 1.60 for predicting no change"}}, "known_limit": "Against 12 measured cases on GaN and SiC, ten of this method's conduction edges were within about 0.8 eV, as often high as low. MgO's was about 3 eV too low, and that of an oxide of Al and Ti 1.5 eV too high. So a change in the barrier for electrons between insulators was no better than predicting none.", "caveats": ["By our own rule, a cell is partly crystallised if its cations' strongest Bragg peak is over half a perfect crystal's. Glassy ones have 0.15 to 0.4 of it, and some lie between.", "The hybrid's gaps of these glasses can miss those of real films by about 2 eV either way. Silica's is 9.9 eV against a measured 8.9 (Afanas'ev and Stesmans, 2000), and MgO's barriers on GaN are 2.3 eV for holes and 0.1 for electrons, against a measured 1.2 and 2.8 (Supardan and colleagues, 2019)."], "quench_ps": 14.1, "partly_crystallised": false, "density_g_cm3": 5.049, "optical_permittivity_zz": 4.392, "gap_ev": {"r2scan": 3.374, "hse06": 4.201, "dielectric_dependent_pbe0": 4.767, "dielectric_dependent_pbe0_with_vibrations": 4.715}, "cations": {"La": {"anions_around": 6.4, "median_bond_angstrom": 2.471}, "Sc": {"anions_around": 5.3, "median_bond_angstrom": 2.087}}, "largest_force_left_ev_angstrom": 0.032, "structure_from_learned_potential": {"lattice_angstrom": [[11.446, 0.0, 0.0], [0.0, 11.446, 0.0], [0.0, 0.0, 11.446]], "sites_fractional": [["O", 0.2521, 0.3938, 0.2997], ["Sc", 0.5612, 0.7726, 0.8518], ["N", 0.4868, 0.2806, 0.2782], ["O", 0.9032, 0.6297, 0.8059], ["La", 0.6413, 0.4071, 0.3016], ["Sc", 0.0678, 0.8912, 0.6146], ["N", 0.6471, 0.9844, 0.4586], ["Sc", 0.7414, 0.5636, 0.7759], ["O", 0.3262, 0.1905, 0.789], ["O", 0.9381, 0.7413, 0.4838], ["La", 0.8565, 0.5846, 0.03], ["O", 0.8913, 0.4667, 0.2214], ["Sc", 0.0844, 0.8463, 0.0802], ["O", 0.4687, 0.5617, 0.2291], ["O", 0.9324, 0.9921, 0.5312], ["La", 0.8333, 0.6461, 0.3273], ["La", 0.776, 0.8747, 0.6035], ["La", 0.0905, 0.4758, 0.2017], ["O", 0.1396, 0.8728, 0.4474], ["La", 0.3163, 0.918, 0.3635], ["O", 0.7986, 0.8437, 0.2465], ["O", 0.4209, 0.7601, 0.5224], ["Sc", 0.9999, 0.3645, 0.8796], ["La", 0.4714, 0.1955, 0.4713], ["N", 0.4057, 0.8347, 0.7573], ["O", 0.8267, 0.4133, 0.9006], ["O", 0.0618, 0.2323, 0.4897], ["O", 0.6198, 0.0078, 0.1958], ["O", 0.1305, 0.7265, 0.9614], ["Sc", 0.5001, 0.8915, 0.0883], ["Sc", 0.0054, 0.7632, 0.8387], ["O", 0.9595, 0.2452, 0.7388], ["La", 0.998, 0.5585, 0.6285], ["N", 0.3569, 0.5494, 0.7034], ["N", 0.1269, 0.7325, 0.6963], ["O", 0.2965, 0.2862, 0.5121], ["O", 0.8182, 0.4652, 0.6436], ["O", 0.0219, 0.707, 0.2378], ["O", 0.6798, 0.2543, 0.4513], ["Sc", 0.3345, 0.6932, 0.1622], ["La", 0.3012, 0.9877, 0.8399], ["La", 0.1691, 0.2348, 0.6695], ["La", 0.9701, 0.0634, 0.8462], ["O", 0.3946, 0.0206, 0.5364], ["O", 0.0464, 0.4858, 0.9987], ["O", 0.4748, 0.8151, 0.261], ["Sc", 0.4869, 0.6655, 0.378], ["O", 0.7773, 0.0928, 0.7241], ["La", 0.9632, 0.94, 0.337], ["Sc", 0.1811, 0.2406, 0.3631], ["O", 0.7111, 0.2476, 0.192], ["O", 0.6713, 0.631, 0.9264], ["O", 0.6358, 0.6803, 0.6976], ["O", 0.5937, 0.4353, 0.749], ["O", 0.117, 0.4319, 0.7631], ["O", 0.6537, 0.7149, 0.4064], ["O", 0.7032, 0.5937, 0.1685], ["Sc", 0.5231, 0.5545, 0.6413], ["La", 0.2917, 0.4865, 0.4769], ["O", 0.1348, 0.9753, 0.9614], ["O", 0.0934, 0.5411, 0.4436], ["O", 0.1364, 0.0285, 0.7062], ["La", 0.7439, 0.2952, 0.7608], ["O", 0.3362, 0.2774, 0.0488], ["O", 0.9713, 0.9907, 0.1412], ["Sc", 0.563, 0.5894, 0.0645], ["O", 0.589, 0.1943, 0.8757], ["La", 0.8773, 0.1837, 0.5329], ["Sc", 0.4944, 0.9, 0.6074], ["O", 0.6387, 0.8959, 0.9725], ["Sc", 0.6716, 0.0369, 0.8549], ["O", 0.9325, 0.8857, 0.7405], ["O", 0.2857, 0.6689, 0.3486], ["O", 0.081, 0.257, 0.2171], ["Sc", 0.6389, 0.8718, 0.3224], ["O", 0.6235, 0.9127, 0.7367], ["La", 0.2184, 0.5679, 0.8975], ["O", 0.8639, 0.1189, 0.3299], ["Sc", 0.692, 0.1216, 0.3289], ["O", 0.5177, 0.4189, 0.0387], ["O", 0.2295, 0.8447, 0.1805], ["O", 0.8029, 0.0687, 0.978], ["O", 0.2691, 0.541, 0.0973], ["Sc", 0.8048, 0.9179, 0.0765], ["La", 0.5366, 0.1845, 0.095], ["Sc", 0.3804, 0.4057, 0.1705], ["La", 0.2043, 0.1313, 0.0929], ["O", 0.4014, 0.0248, 0.0345], ["La", 0.437, 0.3401, 0.8596], ["O", 0.2566, 0.0998, 0.2992], ["O", 0.5019, 0.5099, 0.4709], ["O", 0.0374, 0.2196, 0.9723], ["Sc", 0.3087, 0.7205, 0.6652], ["La", 0.9004, 0.2098, 0.1382], ["O", 0.9104, 0.8037, 0.9992], ["Sc", 0.1122, 0.706, 0.387], ["N", 0.4521, 0.7312, 0.0202]]}, "structure_after_r2scan": {"lattice_angstrom": [[11.908, 0.247, 0.005], [0.247, 11.241, 0.38], [0.005, 0.38, 11.264]], "sites_fractional": [["O", 0.2514, 0.3951, 0.3022], ["Sc", 0.5592, 0.7813, 0.8604], ["N", 0.4847, 0.2807, 0.2713], ["O", 0.8778, 0.6602, 0.7794], ["La", 0.6294, 0.4062, 0.3055], ["Sc", 0.084, 0.9, 0.6274], ["N", 0.7275, 0.9541, 0.4397], ["Sc", 0.7326, 0.576, 0.7571], ["O", 0.3202, 0.184, 0.8062], ["O", 0.9059, 0.7364, 0.4901], ["La", 0.8403, 0.5854, 0.0254], ["O", 0.8997, 0.4586, 0.214], ["Sc", 0.0719, 0.8433, 0.0906], ["O", 0.4661, 0.5592, 0.217], ["O", 0.9559, 0.9935, 0.5389], ["La", 0.8329, 0.6299, 0.3328], ["La", 0.7948, 0.8757, 0.6289], ["La", 0.0921, 0.4873, 0.1984], ["O", 0.1523, 0.8529, 0.4621], ["La", 0.3197, 0.918, 0.3646], ["O", 0.7837, 0.8154, 0.2328], ["O", 0.4259, 0.7285, 0.5284], ["Sc", 0.9931, 0.3735, 0.8745], ["La", 0.4676, 0.1948, 0.4659], ["N", 0.4016, 0.8279, 0.75], ["O", 0.8258, 0.4213, 0.8994], ["O", 0.0628, 0.2499, 0.4988], ["O", 0.6205, 0.0087, 0.2057], ["O", 0.1341, 0.7394, 0.9667], ["Sc", 0.5095, 0.8978, 0.0967], ["Sc", 0.0025, 0.7532, 0.8464], ["O", 0.9568, 0.2467, 0.7477], ["La", 0.9928, 0.5741, 0.6175], ["N", 0.3575, 0.5405, 0.7092], ["N", 0.1284, 0.7185, 0.7109], ["O", 0.2936, 0.2723, 0.5199], ["O", 0.8193, 0.4729, 0.6368], ["O", 0.0124, 0.7104, 0.2344], ["O", 0.6721, 0.2394, 0.4547], ["Sc", 0.3355, 0.6967, 0.1527], ["La", 0.3014, 0.9743, 0.8615], ["La", 0.1662, 0.2354, 0.6824], ["La", 0.972, 0.0652, 0.8718], ["O", 0.4544, 0.9915, 0.4909], ["O", 0.0342, 0.5049, 0.9859], ["O", 0.4728, 0.8168, 0.2641], ["Sc", 0.4813, 0.653, 0.3693], ["O", 0.7796, 0.0928, 0.7149], ["La", 0.9288, 0.9233, 0.3514], ["Sc", 0.1785, 0.2429, 0.3705], ["O", 0.7093, 0.2503, 0.191], ["O", 0.6626, 0.6353, 0.9166], ["O", 0.622, 0.699, 0.6778], ["O", 0.5989, 0.4482, 0.7417], ["O", 0.1119, 0.4329, 0.758], ["O", 0.6456, 0.6804, 0.3915], ["O", 0.6955, 0.5666, 0.1625], ["Sc", 0.5129, 0.5652, 0.6306], ["La", 0.2849, 0.4813, 0.4866], ["O", 0.1386, 0.9894, 0.9853], ["O", 0.1, 0.5582, 0.436], ["O", 0.1536, 0.0258, 0.716], ["La", 0.7457, 0.3027, 0.7612], ["O", 0.3212, 0.3047, 0.0377], ["O", 0.9498, 0.9802, 0.144], ["Sc", 0.5595, 0.5822, 0.0577], ["O", 0.5873, 0.1998, 0.8644], ["La", 0.8874, 0.1844, 0.5365], ["Sc", 0.5099, 0.8604, 0.6132], ["O", 0.6395, 0.9015, 0.9757], ["Sc", 0.6714, 0.0425, 0.8474], ["O", 0.9571, 0.8985, 0.7548], ["O", 0.3003, 0.6562, 0.3455], ["O", 0.084, 0.2692, 0.2203], ["Sc", 0.6454, 0.858, 0.3272], ["O", 0.618, 0.9207, 0.7368], ["La", 0.2088, 0.5666, 0.8906], ["O", 0.8715, 0.1315, 0.3331], ["Sc", 0.705, 0.1162, 0.3339], ["O", 0.5104, 0.4175, 0.0292], ["O", 0.2105, 0.8252, 0.2026], ["O", 0.7952, 0.0762, 0.9689], ["O", 0.2654, 0.5526, 0.0962], ["Sc", 0.8032, 0.9181, 0.0752], ["La", 0.548, 0.1909, 0.0936], ["Sc", 0.3748, 0.4081, 0.1678], ["La", 0.2088, 0.1512, 0.0918], ["O", 0.4035, 0.0314, 0.0501], ["La", 0.4323, 0.3448, 0.8488], ["O", 0.258, 0.1042, 0.3042], ["O", 0.4885, 0.489, 0.4721], ["O", 0.0339, 0.2307, 0.9814], ["Sc", 0.3035, 0.7165, 0.6634], ["La", 0.9029, 0.2399, 0.1513], ["O", 0.9082, 0.8034, 0.9962], ["Sc", 0.1381, 0.7177, 0.3546], ["N", 0.4556, 0.746, 0.0181]]}, "run_times": ["r²SCAN and HSE06 on the channel's crystal in our DFT code (4 atoms): 11 s on 16 vCPUs (Intel Xeon).", "melt, quench and vibrations of the glass with PET-MAD, 6 runs (97 atoms): 1,010 to 1,946 s each on 4 vCPUs (AMD EPYC, Intel Xeon).", "r²SCAN relaxation of the glass in our DFT code, 6 runs (97 atoms): 165 to 887 s each on 16 vCPUs (Intel Xeon).", "levels of the glass in our DFT code, once with HSE06 and twice with dielectric-dependent PBE0, 6 runs (97 atoms): 393 to 632 s each on 16 vCPUs (Intel Xeon).", "melt and quench of the insulator on the channel with PET-MAD, 10 runs (279 atoms): 744 to 1,573 s each on 16 vCPUs (AMD EPYC, Intel Xeon).", "r²SCAN relaxation of the stack in our DFT code, 10 runs (369 atoms): 526 to 1,465 s each on 16 vCPUs (AMD EPYC, Intel Xeon)."]}